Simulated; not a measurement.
{"material": "amorphous Si₁O₁.₄₅N₀.₃₆ on monolayer MoS₂", "family": "amorphous insulators on monolayer channels", "design": {"channel": "MoS2", "host": "Si", "guest": "Si", "share": 0.3, "nitrogen": 0.2}, "what": "one periodic stack of amorphous Si₁O₁.₄₅N₀.₃₆ and monolayer MoS₂, with two interfaces", "formula": "Mo12H8N18O71S24Si47", "method": "A stack is periodic, with one perfect trigonal prismatic sheet of 12 formula units between the two faces of a film of the insulator. The film was melted and quenched alone by the learned potential PET-MAD, with every mass set to 25 u, and four hydrogens on each face, which extra anions balance (two H₂O in an oxide). Restraints kept it within 21 Å, the anions apart, and each hydrogen on an anion near its face. That potential, with D3's dispersion, laid the sheet on the film and set the stack's height. Then r²SCAN+rVV10 relaxed its atoms for up to about eight steps at Γ, and r²SCAN at one other k-point lined up the sheet and the film's middle by the potentials at their atoms. The insulator's edges are medians over 6 cells of the glass alone, which PET-MAD quenched and r²SCAN relaxed. They are from PBE0 with 1/ε∞ of exact exchange, in one snapshot of PET-MAD's zero-point and 300 K vibrations. The sheet is cut from the 2H crystal, as r²SCAN+rVV10 relaxes that. Its edges are the free sheet's in HSE06, each moved as spin–orbit coupling moves r²SCAN's. The code is our DFT code, but for the crystal, the spin–orbit shifts and the glass's ε∞, which are VASP's.", "check_against_measurements": {"summary": "This method failed its check, against 20 barriers for holes by photoemission on MoS₂ and WS₂ of one or more layers. A change of insulator was 1.31 eV off (root mean square), where 0.5 was allowed and predicting no change gives 1.28. The values were 1.0 eV off, and the worst, one each of TiO₂ and ZnO, 2.5 eV. Three changes of channel on silica were 0.95 eV off, against 0.57. Six conduction edges by internal photoemission were from 0.4 eV too low to 1.4 eV too high. These figures are from before hydrogen was tethered to the anions in the melt. The channel's gap, which the barrier for electrons subtracts, is unchecked, as are the density, the permittivity and the bonds.", "properties": {}}, "caveats": ["The barriers rest on the dipoles of the film's faces, which the potential and the assumed amount of hydrogen set, and the standard errors leave that out. The potential feels no long-range field, and nothing keeps a film unpolarised. So a stack's barriers are for the film's middle, between faces whose own can differ by 2 eV. An insulator that is grown on a sheet may meet it quite differently, and its screening of the sheet's gap isn't included.", "A stack has a gap if r²SCAN gives it over 0.3 eV at its one k-point. The others are averaged in, and the mean is unsound if they are the majority.", "By our own rule, a cell is partly crystallised if its cations' strongest Bragg peak is over half a perfect crystal's. Glassy ones have 0.15 to 0.4 of it, and some lie between.", "The hybrid's gaps of these glasses can miss those of real films by about 2 eV either way. Silica's is 9.9 eV against a measured 8.9 (Afanas'ev and Stesmans, 2000).", "The quick quench leaves defects in some films, such as molecules of water, or silicon with under four anions."], "against_photoemission": "This very pair wasn't compared. In the check's SiO₂ on monolayer MoS₂, the insulator's conduction edge over the channel's valence edge is 1.41 eV above one group's measured value. In the check's SiO₂ on multilayer MoS₂, the insulator's conduction edge over the channel's valence edge is 0.97 eV above one group's measured value. Nitrogen moves the valence edge, and this design may miss by another amount.", "this_stack": {"electron_barrier_ev": 3.126, "hole_barrier_ev": 2.175, "r2scan_gap_at_one_k_point_ev": 0.069}, "mean_of_all_stacks": {"electron_barrier_ev": 2.884, "hole_barrier_ev": 2.424, "percent_with_a_gap": 75.0}, "partly_crystallised": false, "strongest_bragg_peak_of_the_cations": 0.309, "closest_pair_across_without_hydrogen": {"atoms": "S–O", "angstrom": 2.98}, "hydrogens_on_no_anion": 0, "quench_ps": 13.8, "structure_from_learned_potential": {"lattice_angstrom": [[11.0, 0.0, 0.0], [-5.5, 9.526, 0.0], [0.0, 0.0, 27.006]], "sites_fractional": [["Mo", 0.1678, 0.6669, 0.0504], ["S", 0.8338, 0.3333, 0.9932], ["S", 0.8359, 0.3361, 0.1084], ["Mo", 0.3344, 0.0005, 0.0504], ["S", 0.0016, 0.6667, 0.9924], ["S", 0.0015, 0.6677, 0.1075], ["Mo", 0.1673, 0.1675, 0.0502], ["S", 0.8337, 0.8349, 0.9931], ["S", 0.8355, 0.8333, 0.108], ["Mo", 0.3338, 0.5005, 0.0505], ["S", 0.0006, 0.1678, 0.9931], ["S", 0.0025, 0.1705, 0.1081], ["Mo", 0.5014, 0.8342, 0.0514], ["S", 0.1679, 0.501, 0.9929], ["S", 0.1678, 0.5016, 0.1079], ["Mo", 0.501, 0.3338, 0.0509], ["S", 0.1686, 0.001, 0.9924], ["S", 0.1663, 0.9999, 0.1067], ["Mo", 0.6674, 0.667, 0.0506], ["S", 0.3352, 0.3338, 0.9933], ["S", 0.3336, 0.3338, 0.1081], ["Mo", 0.8357, 0.0018, 0.0515], ["S", 0.5012, 0.6682, 0.9933], ["S", 0.5007, 0.6668, 0.1084], ["Mo", 0.6681, 0.1684, 0.0515], ["S", 0.3356, 0.8342, 0.9933], ["S", 0.3332, 0.8337, 0.1083], ["Mo", 0.8344, 0.5007, 0.0503], ["S", 0.5017, 0.1677, 0.9934], ["S", 0.4999, 0.1674, 0.1085], ["Mo", 0.0011, 0.8333, 0.0496], ["S", 0.6668, 0.5001, 0.9931], ["S", 0.668, 0.501, 0.1081], ["Mo", 0.0017, 0.3352, 0.0505], ["S", 0.6698, 0.0024, 0.9951], ["S", 0.6683, 0.0017, 0.1092], ["O", 0.7972, 0.0755, 0.4962], ["O", 0.9213, 0.9665, 0.446], ["O", 0.8006, 0.5059, 0.2918], ["O", 0.8611, 0.5877, 0.8712], ["O", 0.2736, 0.0727, 0.4947], ["O", 0.2074, 0.4711, 0.7999], ["Si", 0.6856, 0.7896, 0.2724], ["Si", 0.0892, 0.0751, 0.6282], ["Si", 0.4651, 0.0988, 0.6136], ["O", 0.8298, 0.767, 0.3846], ["N", 0.6564, 0.7523, 0.641], ["O", 0.5345, 0.6522, 0.283], ["Si", 0.9556, 0.7348, 0.5171], ["O", 0.3329, 0.9666, 0.5882], ["O", 0.0663, 0.7829, 0.5605], ["Si", 0.8291, 0.5588, 0.812], ["N", 0.1492, 0.0478, 0.683], ["O", 0.2612, 0.0031, 0.2121], ["O", 0.4699, 0.5445, 0.8163], ["Si", 0.6728, 0.9953, 0.3535], ["Si", 0.712, 0.1288, 0.6696], ["O", 0.9916, 0.2437, 0.4348], ["Si", 0.3875, 0.0237, 0.8013], ["Si", 0.5756, 0.8775, 0.6307], ["Si", 0.4904, 0.5912, 0.3387], ["Si", 0.9042, 0.6777, 0.2806], ["O", 0.1035, 0.9772, 0.3868], ["O", 0.2614, 0.2652, 0.8241], ["N", 0.0251, 0.6772, 0.3244], ["Si", 0.9687, 0.868, 0.4181], ["O", 0.0671, 0.7923, 0.7095], ["O", 0.255, 0.5059, 0.6171], ["O", 0.028, 0.0308, 0.2047], ["Si", 0.193, 0.0419, 0.3378], ["O", 0.9423, 0.1813, 0.2667], ["O", 0.4437, 0.9131, 0.8123], ["O", 0.711, 0.1065, 0.8126], ["O", 0.7346, 0.6358, 0.8007], ["O", 0.8758, 0.863, 0.7108], ["O", 0.6882, 0.8927, 0.3151], ["N", 0.5199, 0.0249, 0.4935], ["O", 0.5916, 0.9738, 0.8947], ["Si", 0.8052, 0.8909, 0.6629], ["O", 0.4648, 0.7553, 0.4766], ["Si", 0.4314, 0.1155, 0.4736], ["Si", 0.7182, 0.6028, 0.398], ["O", 0.2915, 0.9708, 0.331], ["N", 0.0086, 0.764, 0.4549], ["Si", 0.0574, 0.1312, 0.2542], ["O", 0.2922, 0.4543, 0.8902], ["Si", 0.309, 0.4295, 0.8314], ["N", 0.8168, 0.5223, 0.3962], ["Si", 0.4548, 0.8538, 0.5207], ["N", 0.9312, 0.377, 0.3518], ["Si", 0.3138, 0.1081, 0.7073], ["Si", 0.3697, 0.3813, 0.7006], ["O", 0.2112, 0.2789, 0.258], ["N", 0.1694, 0.598, 0.7114], ["O", 0.0936, 0.2583, 0.3434], ["O", 0.7506, 0.233, 0.4356], ["O", 0.5942, 0.5014, 0.5475], ["Si", 0.1699, 0.0903, 0.8284], ["Si", 0.2646, 0.6343, 0.6549], ["O", 0.1608, 0.0506, 0.5798], ["Si", 0.8694, 0.3531, 0.7026], ["O", 0.0795, 0.0709, 0.8796], ["O", 0.4264, 0.0954, 0.4131], ["O", 0.0729, 0.1504, 0.5087], ["N", 0.5768, 0.0451, 0.6291], ["O", 0.6359, 0.8221, 0.833], ["Si", 0.6144, 0.6858, 0.799], ["O", 0.5201, 0.2378, 0.5792], ["Si", 0.9463, 0.1089, 0.4715], ["O", 0.8986, 0.5118, 0.6962], ["O", 0.654, 0.593, 0.4531], ["O", 0.5058, 0.5302, 0.7075], ["Si", 0.7137, 0.594, 0.5087], ["O", 0.2304, 0.3895, 0.7127], ["Si", 0.2062, 0.1462, 0.5309], ["Si", 0.9151, 0.3301, 0.4169], ["O", 0.9265, 0.9626, 0.6215], ["O", 0.8288, 0.1221, 0.3543], ["O", 0.9819, 0.3495, 0.7418], ["Si", 0.6762, 0.0754, 0.4612], ["N", 0.4363, 0.7444, 0.6679], ["Si", 0.2184, 0.8081, 0.576], ["N", 0.6356, 0.9515, 0.4142], ["N", 0.0385, 0.767, 0.2385], ["N", 0.074, 0.9959, 0.7812], ["O", 0.3721, 0.3541, 0.6419], ["Si", 0.9224, 0.5767, 0.4484], ["Si", 0.0348, 0.6393, 0.7249], ["O", 0.9801, 0.6259, 0.7826], ["Si", 0.2636, 0.3645, 0.6041], ["O", 0.3011, 0.2115, 0.3414], ["Si", 0.1598, 0.7362, 0.2802], ["O", 0.4222, 0.1415, 0.6638], ["O", 0.8074, 0.7497, 0.2791], ["O", 0.3602, 0.8317, 0.397], ["O", 0.0004, 0.4845, 0.4434], ["O", 0.1545, 0.4919, 0.2314], ["O", 0.8547, 0.2738, 0.6499], ["Si", 0.8946, 0.5095, 0.3416], ["Si", 0.2435, 0.3079, 0.3182], ["O", 0.323, 0.999, 0.7455], ["N", 0.7256, 0.9848, 0.6725], ["O", 0.6912, 0.8492, 0.2175], ["N", 0.7086, 0.2206, 0.7227], ["O", 0.8203, 0.7564, 0.528], ["O", 0.5493, 0.0288, 0.3367], ["O", 0.1956, 0.7071, 0.6218], ["O", 0.3719, 0.2612, 0.7331], ["Si", 0.6807, 0.2243, 0.7847], ["Si", 0.9503, 0.2465, 0.3233], ["Si", 0.409, 0.9828, 0.3706], ["O", 0.6054, 0.7526, 0.7466], ["Si", 0.487, 0.3349, 0.5431], ["N", 0.0879, 0.0151, 0.2883], ["Si", 0.1013, 0.942, 0.2322], ["Si", 0.5989, 0.9507, 0.835], ["O", 0.4835, 0.6871, 0.3819], ["O", 0.334, 0.4679, 0.331], ["O", 0.5232, 0.1789, 0.8011], ["O", 0.2809, 0.0322, 0.8406], ["Si", 0.0382, 0.9216, 0.7263], ["N", 0.8467, 0.5526, 0.5054], ["O", 0.5344, 0.8444, 0.5693], ["O", 0.2859, 0.7761, 0.5279], ["N", 0.3218, 0.3162, 0.5487], ["Si", 0.1502, 0.4536, 0.7438], ["O", 0.5942, 0.5373, 0.3577], ["Si", 0.4798, 0.7981, 0.4194], ["O", 0.7632, 0.3901, 0.8015], ["O", 0.1109, 0.2318, 0.6181], ["O", 0.513, 0.2824, 0.4881], ["Si", 0.5494, 0.689, 0.6913], ["H", 0.3109, 0.0977, 0.1998], ["H", 0.7798, 0.8937, 0.2003], ["H", 0.1921, 0.4291, 0.233], ["H", 0.2342, 0.584, 0.2382], ["H", 0.221, 0.3704, 0.9061], ["H", 0.989, 0.987, 0.8788], ["H", 0.5549, 0.8872, 0.9126], ["H", 0.9187, 0.5524, 0.8843]]}, "structure_after_r2scan": {"lattice_angstrom": [[11.0, 0.0, 0.0], [-5.5, 9.526, 0.0], [0.0, 0.0, 27.006]], "sites_fractional": [["Mo", 0.2187, 0.7533, 0.0489], ["S", 0.8854, 0.4199, 0.9913], ["S", 0.8862, 0.4209, 0.107], ["Mo", 0.3855, 0.0864, 0.0488], ["S", 0.0522, 0.7529, 0.9908], ["S", 0.0522, 0.754, 0.1064], ["Mo", 0.219, 0.2536, 0.0485], ["S", 0.8848, 0.9198, 0.9906], ["S", 0.8834, 0.9177, 0.1056], ["Mo", 0.3845, 0.5859, 0.0486], ["S", 0.052, 0.2536, 0.9911], ["S", 0.0524, 0.2532, 0.1066], ["Mo", 0.5524, 0.9204, 0.0486], ["S", 0.2181, 0.5866, 0.9909], ["S", 0.2191, 0.5871, 0.1068], ["Mo", 0.5524, 0.4197, 0.0492], ["S", 0.2195, 0.087, 0.9906], ["S", 0.2185, 0.0873, 0.1057], ["Mo", 0.7178, 0.7521, 0.0482], ["S", 0.3871, 0.4198, 0.9913], ["S", 0.3849, 0.4198, 0.1067], ["Mo", 0.8854, 0.0866, 0.0489], ["S", 0.5509, 0.7522, 0.9908], ["S", 0.5513, 0.7525, 0.106], ["Mo", 0.7192, 0.2535, 0.0494], ["S", 0.3848, 0.9198, 0.9911], ["S", 0.3859, 0.9199, 0.1066], ["Mo", 0.8855, 0.5868, 0.0488], ["S", 0.5528, 0.2533, 0.9913], ["S", 0.5516, 0.2526, 0.1071], ["Mo", 0.052, 0.92, 0.0483], ["S", 0.7183, 0.5852, 0.9909], ["S", 0.719, 0.5872, 0.1067], ["Mo", 0.0524, 0.4204, 0.0491], ["S", 0.7202, 0.0886, 0.9917], ["S", 0.7189, 0.086, 0.107], ["O", 0.7892, 0.0623, 0.4959], ["O", 0.9142, 0.9506, 0.4481], ["O", 0.7932, 0.4916, 0.2915], ["O", 0.8517, 0.56, 0.871], ["O", 0.2644, 0.0554, 0.4932], ["O", 0.2069, 0.4508, 0.7966], ["Si", 0.6768, 0.7752, 0.2722], ["Si", 0.0704, 0.0388, 0.6256], ["Si", 0.4527, 0.0878, 0.6154], ["O", 0.8232, 0.7537, 0.3853], ["N", 0.6615, 0.6789, 0.6591], ["O", 0.5247, 0.6385, 0.2825], ["Si", 0.9423, 0.714, 0.5186], ["O", 0.3156, 0.9534, 0.5927], ["O", 0.0498, 0.7536, 0.5634], ["Si", 0.8161, 0.531, 0.8122], ["N", 0.1394, 0.0151, 0.6794], ["O", 0.2509, 0.9846, 0.2111], ["O", 0.4613, 0.5218, 0.8249], ["Si", 0.6635, 0.9796, 0.3532], ["Si", 0.7017, 0.095, 0.6708], ["O", 0.9801, 0.2272, 0.4331], ["Si", 0.3747, 0.9951, 0.8003], ["Si", 0.544, 0.8655, 0.6292], ["Si", 0.4821, 0.5782, 0.3384], ["Si", 0.8957, 0.6633, 0.2803], ["O", 0.0953, 0.9616, 0.3876], ["O", 0.2488, 0.2415, 0.826], ["N", 0.0178, 0.6634, 0.3238], ["Si", 0.9612, 0.8526, 0.4195], ["O", 0.0443, 0.7574, 0.7069], ["O", 0.2347, 0.4744, 0.6168], ["O", 0.0219, 0.0196, 0.2048], ["Si", 0.1835, 0.0267, 0.3383], ["O", 0.9349, 0.1687, 0.2666], ["O", 0.4315, 0.8865, 0.8134], ["O", 0.6967, 0.0807, 0.816], ["O", 0.722, 0.6097, 0.8026], ["O", 0.8678, 0.8555, 0.717], ["O", 0.6822, 0.8766, 0.316], ["N", 0.512, 0.012, 0.4934], ["O", 0.5736, 0.9496, 0.8978], ["Si", 0.7874, 0.8495, 0.6653], ["O", 0.4535, 0.7408, 0.4768], ["Si", 0.4228, 0.1006, 0.4723], ["Si", 0.7101, 0.5896, 0.3979], ["O", 0.2812, 0.9551, 0.3307], ["N", 0.9984, 0.7472, 0.4566], ["Si", 0.0503, 0.1187, 0.2544], ["O", 0.2595, 0.4274, 0.8904], ["Si", 0.2962, 0.4066, 0.8337], ["N", 0.8084, 0.5084, 0.396], ["Si", 0.4432, 0.8416, 0.5191], ["N", 0.9244, 0.3645, 0.3516], ["Si", 0.3013, 0.0837, 0.7071], ["Si", 0.3288, 0.344, 0.7041], ["O", 0.203, 0.2674, 0.2589], ["N", 0.1561, 0.5676, 0.7093], ["O", 0.084, 0.2432, 0.3437], ["O", 0.7409, 0.2196, 0.4352], ["O", 0.5798, 0.4843, 0.5471], ["Si", 0.1609, 0.0681, 0.8286], ["Si", 0.2521, 0.6049, 0.6531], ["O", 0.1292, 0.0151, 0.5737], ["Si", 0.8543, 0.32, 0.705], ["O", 0.0592, 0.0405, 0.8765], ["O", 0.4204, 0.0821, 0.4121], ["O", 0.0705, 0.1474, 0.5063], ["N", 0.5607, 0.0294, 0.6317], ["O", 0.626, 0.7993, 0.8378], ["Si", 0.6026, 0.6612, 0.8047], ["O", 0.5148, 0.223, 0.5796], ["Si", 0.938, 0.0956, 0.4707], ["O", 0.8819, 0.4769, 0.6947], ["O", 0.6429, 0.5768, 0.4528], ["O", 0.4347, 0.5005, 0.7204], ["Si", 0.7013, 0.5757, 0.5083], ["O", 0.1743, 0.3247, 0.7114], ["Si", 0.193, 0.1255, 0.5289], ["Si", 0.9054, 0.3159, 0.4164], ["O", 0.9077, 0.9201, 0.6236], ["O", 0.8174, 0.1092, 0.3537], ["O", 0.9628, 0.3312, 0.7486], ["Si", 0.6688, 0.0626, 0.4606], ["N", 0.4327, 0.713, 0.6637], ["Si", 0.2076, 0.7941, 0.5771], ["N", 0.6268, 0.9373, 0.4142], ["N", 0.0295, 0.7529, 0.2381], ["N", 0.0738, 0.9689, 0.7794], ["O", 0.3582, 0.3373, 0.6459], ["Si", 0.9117, 0.5597, 0.4488], ["Si", 0.0169, 0.6059, 0.7233], ["O", 0.9647, 0.5969, 0.781], ["Si", 0.2483, 0.3342, 0.6053], ["O", 0.2912, 0.1961, 0.3425], ["Si", 0.1491, 0.7198, 0.2787], ["O", 0.4203, 0.1374, 0.6662], ["O", 0.7982, 0.7341, 0.2787], ["O", 0.3504, 0.8177, 0.3975], ["O", 0.991, 0.469, 0.4437], ["O", 0.1232, 0.4699, 0.229], ["O", 0.8504, 0.2363, 0.6541], ["Si", 0.8872, 0.4966, 0.3416], ["Si", 0.2349, 0.2936, 0.3193], ["O", 0.31, 0.9701, 0.7439], ["N", 0.6984, 0.938, 0.6647], ["O", 0.6842, 0.8379, 0.2178], ["N", 0.6955, 0.1831, 0.7242], ["O", 0.8077, 0.737, 0.5292], ["O", 0.5386, 0.0099, 0.3357], ["O", 0.1981, 0.6928, 0.6214], ["O", 0.3446, 0.23, 0.7358], ["Si", 0.6669, 0.1952, 0.786], ["Si", 0.9412, 0.2323, 0.3233], ["Si", 0.3997, 0.9673, 0.3697], ["O", 0.5925, 0.7283, 0.752], ["Si", 0.4779, 0.3171, 0.5431], ["N", 0.081, 0.0014, 0.2881], ["Si", 0.093, 0.9286, 0.232], ["Si", 0.5848, 0.9251, 0.839], ["O", 0.4747, 0.6737, 0.3817], ["O", 0.3259, 0.4532, 0.3322], ["O", 0.5081, 0.1512, 0.7999], ["O", 0.267, 0.0044, 0.8392], ["Si", 0.0299, 0.8939, 0.7237], ["N", 0.8327, 0.533, 0.5054], ["O", 0.5162, 0.826, 0.5697], ["O", 0.276, 0.7712, 0.5275], ["N", 0.3107, 0.2893, 0.5517], ["Si", 0.1317, 0.4219, 0.7435], ["O", 0.5876, 0.526, 0.357], ["Si", 0.4705, 0.784, 0.4191], ["O", 0.7475, 0.3622, 0.8009], ["O", 0.0962, 0.1979, 0.6178], ["O", 0.5031, 0.2664, 0.4881], ["Si", 0.5316, 0.6565, 0.6984], ["H", 0.3106, 0.0832, 0.2048], ["H", 0.7729, 0.8854, 0.2006], ["H", 0.1617, 0.4102, 0.2377], ["H", 0.2047, 0.5574, 0.2195], ["H", 0.1813, 0.3447, 0.9044], ["H", 0.982, 0.946, 0.8796], ["H", 0.5549, 0.8697, 0.9179], ["H", 0.9062, 0.5224, 0.8851]]}, "definitions": "The barrier for holes is the channel's valence edge less the insulator's, and that for electrons is the insulator's conduction edge less the channel's. By our own rule, the glass's valence edge passes over one filled level for every 20 anions, which in oxides usually puts it 0.2 to 0.7 eV under the highest, and with nitrogen can put it further. Its conduction edge passes over up to as many empty levels that are spread over fewer than ten atoms.", "run_times": ["r²SCAN and HSE06 on the channel in our DFT code, 2 runs (3 to 12 atoms): 8 to 30 s each on 16 vCPUs (AMD EPYC, Intel Xeon).", "melt, quench and vibrations of the glass with PET-MAD, 6 runs (121 atoms): 1,526 to 1,768 s each on 4 vCPUs (Intel Xeon).", "r²SCAN relaxation of the glass in our DFT code, 6 runs (121 atoms): 119 to 493 s each on 16 vCPUs (AMD EPYC, Intel Xeon).", "levels of the glass in our DFT code, once with HSE06 and twice with dielectric-dependent PBE0, 6 runs (121 atoms): 172 to 542 s each on 16 vCPUs (AMD EPYC, Intel Xeon).", "melt and quench of the film with PET-MAD, 16 runs (144 atoms): 1,155 to 2,619 s each on 4 vCPUs (AMD EPYC, Intel Xeon).", "relaxation of the sheet on the film with PET-MAD and D3, 16 runs (180 atoms): 398 to 888 s each on 4 vCPUs (AMD EPYC).", "r²SCAN+rVV10 relaxation of the stack in our DFT code, 16 runs (180 atoms): 59 to 148 s each on 16 vCPUs (AMD EPYC, Intel Xeon)."]}